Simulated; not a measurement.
{"molecule": "W(NH2)3", "what": "The cross section and rate for the ionisation of triamidotungsten by electrons, with its polarisability, in the gas", "formula": "H6N3W", "ligands": {"NH2": "amido"}, "about": "Each species is calculated as one molecule in vacuum, in its lowest form found. Molecules are chosen to fill series, and some have never been made.", "series": ["The ions of M(NH2)3, in the gas", "The ions of WX3, in the gas", "The ions of WF₃₋ₙ(NH2)ₙ, in the gas", "The ions of WCl₃₋ₙ(NH2)ₙ, in the gas", "The ions of W(NH2)ₙ, in the gas"], "method": {"structure": "The lowest form found of the neutral, a quartet, from starts that the learned potential OrbMol-v2 proposed. It was relaxed in ωB97X-D3(BJ), in PySCF.", "cross_section": "The binary-encounter-Bethe (BEB) model of Kim and Rudd (Phys. Rev. A 50, 3954), a formula with no fitted constant, on the binding and kinetic energies of Hartree–Fock orbitals from PySCF 2.15.1. Those are in def2-TZVP. The level with the largest share (98%) of the orbital that ωB97X-D3(BJ)'s ion lacks is moved to ωB97M-V's vertical ionisation energy, as is any that lies above that, and the others keep Hartree–Fock's energies, which are often too deep. The rates depend strongly on those levels, so they're rougher than the peak. It's the total over all the ions that a collision gives, but leaves out excitation followed by autoionisation. Orbitals of like energies are listed together. Atoms beyond Ne have that basis uncontracted, and SBKJC core potentials, after Huo and Kim (Chem. Phys. Lett. 319, 576). Ionisation from those cores is left out.", "on_G₀W₀'s_levels": "The same sum, on ωB97X-D3(BJ)'s orbitals in that basis, with their binding energies from PySCF's G₀W₀ (density-fitted, by analytic continuation), and with no level moved. Each estimates a band of the photoelectron spectrum, without spin–orbit coupling, though beyond about 20 eV a real band often breaks up into satellites. Levels that DFT puts deeper than 40 eV only keep DFT's energies, and are marked so. A level's make-up is Löwdin's, in the free atoms' orbitals. Each spin has levels of its own, which only roughly stand for the ion's multiplets.", "dipole_and_polarisability": "ωB97M-V without its VV10 term, in PySCF, with all electrons in x2c-TZVPPall and diffuse functions. The polarisability is the electronic part alone, from the dipole in small static fields."}, "checks_against_measurements": ["On 1 measured peak cross section of a transition metal's compound, BEB on Hartree–Fock's levels is off by 0.30 Å² (2.0%), but that is too few to judge. BEB on G₀W₀'s levels is off by 9.7%.", "The rates, and the cross sections away from the peak, aren't checked.", "On 23 measured first photoelectron bands of transition metals' compounds (mostly closed shells), G₀W₀ is off by a mean of 0.25 eV (2.6%) and at most 0.7 eV, which passes the limit of 5% that was set beforehand. Their deeper levels aren't checked.", "On 16 measured polarisabilities (of hydrides, halides, three metallocenes and OsO4), ωB97M-V is off by a mean of 0.31 Å³ (3.6%), which passes the limit of 6% that was set beforehand, as do its trends. It had no case like this one, so this counts as unchecked."], "vertical_ionisation_energy_eV": {"ωB97M-V": 7.33, "PBE0-D3(BJ)": 7.37, "r²SCAN-D4": 7.28, "B2GP-PLYP-D3(BJ)": 7.28, "CCSD(T)": 7.4}, "Hartree–Fock_orbitals_[binding_eV,kinetic_eV,electrons]": [[9.1, 33.0, 1], [9.3, 47.2, 2, "moved to the ionisation energy"], [9.4, 41.1, 1], [10.0, 42.3, 1], [10.7, 36.7, 2], [11.0, 38.6, 2], [14.4, 43.9, 4], [15.4, 39.3, 2], [16.9, 34.9, 4], [17.3, 34.2, 2], [29.5, 50.3, 6], [49.3, 51.4, 1], [51.2, 49.8, 2], [54.6, 49.3, 2], [55.8, 48.6, 1], [91.5, 37.0, 1], [94.5, 36.2, 1], [422.2, 601.9, 6]], "BEB_cross_section_Å²": {"8 eV": 0.139, "10 eV": 0.682, "12 eV": 1.7, "15 eV": 3.36, "20 eV": 6.28, "30 eV": 10.2, "50 eV": 13.3, "70 eV": 13.9, "100 eV": 13.5, "200 eV": 10.8, "500 eV": 6.35, "1000 eV": 3.86}, "its_peak": {"eV": 72, "Å²": 13.9}, "BEB_rate_coefficient_for_Maxwellian_electrons_m³_per_s": {"kT = 2 eV": {"value": 9.1e-16, "with_the_methods'_highest_and_lowest_ionisation_energies": [8.9e-16, 9.3e-16]}, "kT = 3 eV": {"value": 5.2e-15, "with_the_methods'_highest_and_lowest_ionisation_energies": [5.1e-15, 5.2e-15]}, "kT = 5 eV": {"value": 2.6e-14, "with_the_methods'_highest_and_lowest_ionisation_energies": [2.5e-14, 2.6e-14]}, "kT = 10 eV": {"value": 1.1e-13, "with_the_methods'_highest_and_lowest_ionisation_energies": [1.1e-13, 1.1e-13]}}, "on_G₀W₀'s_levels": {"G₀W₀_levels_[binding_eV,kinetic_eV,electrons,make-up]": [[7.3, 45.9, 2, "91% W 5d"], [8.0, 32.4, 1, "69% W 5d, 29% W 6s"], [8.8, 43.4, 2, "100% N 2p"], [9.9, 38.7, 4, "90% N 2p"], [12.9, 45.2, 2, "66% N 2p, 21% W 5d"], [13.2, 44.6, 2, "64% N 2p, 24% W 5d"], [14.0, 39.7, 2, "70% N 2p"], [15.9, 35.5, 6, "64% N 2p, 31% H 1s"], [25.5, 51.1, 6, "62% N 2s, 29% H 1s"], [45.9, 50.9, 1, "100% W 5p", "DFT's"], [47.1, 49.8, 2, "97% W 5p", "DFT's"], [48.7, 49.5, 3, "98% W 5p", "DFT's"], [83.4, 37.2, 2, "97% W 5s", "DFT's"], [391.1, 601.4, 6, "100% N 1s", "DFT's"]], "BEB_cross_section_Å²": {"8 eV": 0.143, "10 eV": 1.02, "12 eV": 2.42, "15 eV": 4.5, "20 eV": 7.9, "30 eV": 12.2, "50 eV": 15.4, "70 eV": 15.9, "100 eV": 15.3, "200 eV": 12.1, "500 eV": 7.06, "1000 eV": 4.28}, "its_peak": {"eV": 69, "Å²": 15.9}, "BEB_rate_coefficient_for_Maxwellian_electrons_m³_per_s": {"kT = 2 eV": 1.3e-15, "kT = 3 eV": 7e-15, "kT = 5 eV": 3.3e-14, "kT = 10 eV": 1.3e-13}, "agreement": "Its first level, at 7.32 eV, is 3% below ωB97M-V's vertical ionisation energy without its spin–orbit shift. Its peak is 14% above that on Hartree–Fock's levels, and its rate at kT = 3 eV is 34% above theirs."}, "in_ωB97M-V": {"dipole_moment_D": 0.0, "mean_polarisability_Å³": 11.2}, "atoms_in_ωB97X-D3(BJ)_Å": "W 0.000 0.000 0.000; N 1.466 0.358 -1.266; H 1.802 1.276 -1.523; H 1.996 -0.349 -1.757; N 0.380 -0.175 1.925; H 0.625 -1.037 2.393; H 0.360 0.582 2.594; N -1.847 -0.182 -0.659; H -2.502 0.580 -0.773; H -2.284 -1.051 -0.935", "run_times": ["ωB97X-D3(BJ) relaxations of a neutral species, with its vibrations, and its single points in four functionals and with spin–orbit coupling, and its ions at that structure, its Hartree–Fock orbitals and its dipole in small fields, in PySCF (10 atoms): 1,570 s on 4 vCPUs (AMD EPYC).", "ωB97X-D3(BJ) single points of a neutral and its cation, with the neutral's Hartree–Fock orbitals and G0W0 levels, in PySCF (10 atoms): 53 s on 4 vCPUs (Intel Xeon)."]}